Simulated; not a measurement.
{"formula": "Sr3Rh4Zn2", "space_group": "C2/m", "property": "electric field gradients and quadrupole couplings", "method": {"name": "r²SCAN", "program": "dft", "known_error": "In our tests on 74 crystals, none a known magnet or with a U, 83 quadrupole couplings lay typically 10% from the measured ones, but small ones can be far off, and in four salts with nearly degenerate d orbitals Fe's Mössbauer splittings were mostly 1.6 to 3 times too large."}, "notes": ["The gradients are for atoms at rest. Vzz is the tensor's principal value of largest size. A coupling is the size of eQVzz/h, for the isotope's tabulated quadrupole moment Q (Stone, IAEA, INDC(NDS)-0833, 2021). A site's number counts its element's sites in the structure's order.", "The gradients are those of the magnetic state, whose order, uneven filling of the orbitals or slight distortion can give a site a gradient or an asymmetry that the structure's symmetry forbids. Where it makes a site's atoms differ, the largest is given. An NQR line leaves out the hyperfine field of that order, which would split it."], "caution": "Some of these results are doubtful; see the notes after them.", "values": {"sites": {"Sr1": {"Vzz_1e21_V_per_m2": -9.56, "asymmetry": 0.02, "isotope": "87Sr", "quadrupole_coupling_size_MHz": 70.5, "highest_NQR_line_MHz": 11.8}, "Sr2": {"Vzz_1e21_V_per_m2": -7.26, "asymmetry": 0.59, "isotope": "87Sr", "quadrupole_coupling_size_MHz": 53.5, "highest_NQR_line_MHz": 8.66}, "Rh1": {"Vzz_1e21_V_per_m2": -6.33, "asymmetry": 0.27}, "Rh2": {"Vzz_1e21_V_per_m2": -2.84, "asymmetry": 0.66}, "Zn": {"Vzz_1e21_V_per_m2": 8.4, "asymmetry": 0.47, "Vzz_axis": "at 84° to its shortest bond (to Rh)", "isotope": "67Zn", "quadrupole_coupling_size_MHz": 24.8, "highest_NQR_line_MHz": 7.15}}}, "structure": {"cell": {"a": 10.973, "b": 4.343, "c": 8.516, "beta": 100.73}, "sites": [["Sr", "2a", 0, 0, 0], ["Sr", "4i", 0.3716, 0, 0.6234], ["Rh", "4i", 0.0818, 0, 0.6343], ["Rh", "4i", 0.2463, 0, 0.9222], ["Zn", "4i", 0.3338, 0, 0.2251]], "relaxed_in": "r²SCAN", "starting_structure": "a guess, made by putting other elements into another crystal's structure, and relaxing or resizing it with learned potentials"}, "ground_state": {"method": "r²SCAN", "program": "dft", "energy_above_hull_meV_per_atom": 4, "magnetic_order": "ferromagnetic", "kind_of_order_is_decided_in_this_method": false}, "notes_on_the_results": {"notes": ["At Sr1, Sr2, Rh1 and Rh2, a coarser mesh of k-points may change the gradient by up to a quarter, or by 0.04 × 10²¹ V/m² where it is small.", "The remaining notes are on the crystal's structure and ground state.", "The magnetic order is undecided, since the lowest states are too close to rank with confidence. DFT often gives a metal weak moments that the real one lacks, so this one's may not be real."]}, "run_times": {"this_property": ["r²SCAN single point with electric field gradients, 2 runs (9 atoms, spin-polarised): 1.8 min (1,080 k-points) and 3.0 min (2,304 k-points) on 16 vCPUs (AMD EPYC)."]}}